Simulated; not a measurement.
{"formula": "Cs4AgAuF", "space_group": "P2_1/m", "property": "orbital make-up of the electronic states", "method": {"name": "r²SCAN, with Löwdin's projections of the states", "program": "our DFT code", "known_error": "In our tests on 61 crystals, our DFT code and VASP agreed within 0.05 eV on a centre and 1 point on a share nine times in ten, but another choice of orbitals often changes a share by 10 to 60% of itself, and typically moves a centre by 0.1 eV, or by 0.3 for an early metal's d and 0.7 for a metal's p."}, "notes": ["Our DFT code projects the states on free atoms' orbitals, made orthogonal by Löwdin's method, and our own script averages over energy, so counts and shares are approximate.", "A shell's centre is the mean energy of the middle 80% of its filled states, over all its element's atoms, and its marks are the means around their 10% and 90% points. Its count includes its share of the bonds, so a formally empty shell has one too.", "What a shell has below the lowest energy that is counted, as in the 2s bands of N, O and F, is left out, so its count can be short.", "Energies are from the Fermi level, and states are counted down to −12 eV, or −17 for Cs 5p. A shell may have gaps between its marks, so its centre is a mean and needn't be a level. Weight in a distant band can pull a mark far out, and the centre too.", "Densities of states are of both spins, and are converged to about 5%, except beside narrow peaks and in dips. Those at the Fermi level are averaged over about 0.1 eV, so beside a steep edge they take in its tail.", "The empty d shell of Cs isn't projected on, though those of Ca, Sr and Ba are. So the other atoms' figures take in part of that weight, and can read up to about a fifth higher than they would beside one of those three.", "These states are calculated without spin–orbit coupling, which would split Au 5d and Cs 5p."], "caution": "Some of these results are doubtful; see the notes after them.", "structure": {"cell": {"a": 8.612, "b": 8.229, "c": 10.226, "beta": 107.03}, "sites": [["Cs", "2e", 0.0649, 0.25, 0.4144], ["Cs", "2e", 0.0753, 0.25, 0.8677], ["Cs", "4f", 0.4875, 0.0054, 0.7376], ["Ag", "2e", 0.7417, 0.25, 0.0559], ["Au", "2e", 0.7307, 0.25, 0.5602], ["F", "2e", 0.2575, 0.25, 0.6828]], "relaxed_in": "r²SCAN", "starting_structure": "a calculated one from the Alexandria database"}, "values": {"filled_shells": {"Cs 5p": {"electrons_per_atom": 6.0, "centre_eV": -10.78, "lower_mark_eV": -11.1, "upper_mark_eV": -10.6}, "Ag 4d": {"electrons_per_atom": 10.0, "centre_eV": -4.64, "lower_mark_eV": -4.7, "upper_mark_eV": -4.6}, "Au 5d": {"electrons_per_atom": 10.0, "centre_eV": -4.22, "lower_mark_eV": -4.3, "upper_mark_eV": -4.2}, "F 2p": {"electrons_per_atom": 5.9, "centre_eV": -5.58, "lower_mark_eV": -6.3, "upper_mark_eV": -5.5}}, "states_at_the_fermi_level_per_eV_per_atom": 0.68, "mean_states_per_eV_per_atom_in_ranges_from_the_fermi_level": {"−1.5 to 0 eV": 0.095, "−0.3 to 0 eV": 0.42, "0 to 0.3 eV": 0.85, "0 to 1.5 eV": 0.9}, "shares_at_the_fermi_level_percent": {"the rest": 99}, "states_at_the_fermi_level_per_eV_per_atom_of_its_element": {"Ag 4d": 0.003, "Au 5d": 0.008, "F 2p": 0.023}}, "ground_state": {"method": "r²SCAN", "program": "our DFT code", "energy_above_hull_meV_per_atom": 88, "magnetic_order": "none"}, "notes_on_the_results": {"notes": ["Within 1.5 eV of the Fermi level the density of states, per eV and atom and averaged over about 0.1 eV, is highest (1.52) at +1.20 eV. Unaveraged, it is under 0.002, as in a gap or a very light band, from about −2.03 to −0.48 eV.", "The rest of the states lies in shells that aren't named, such as most elements' outer s, or in no orbital, as between the atoms. At the Fermi level it is so large that the named shells are a poor description. Most metals' empty p shells aren't projected on, so their neighbours' counts and shares take in part of that weight."]}, "run_times": {"this_property": ["Our DFT code, r²SCAN single point with density of states (14 atoms, 100 k-points, 448-point k-mesh for the density of states): 6.3 min on 16 vCPUs (Intel Xeon)."]}}